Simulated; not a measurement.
{"formula": "Y2SnSe", "space_group": "I4_1/amd", "property": "relaxed structure and formation energy", "method": {"name": "r²SCAN+rVV10", "program": "dft", "known_error": "On compounds with a large volume per atom in our tests, it missed measured formation enthalpies by 0.06 eV per atom and volumes by 1.7% on average. Its competing phases and elements may have used any of our builds. Put on one zero, their energies agreed within 0.13 meV per atom in nine of ten, but about one magnetic run in fifty ended in another state."}, "notes": ["A learned potential took the relaxation's first steps, and DFT finished it. No distortion of lower symmetry was looked for, except any that an order of spins or orbitals brings, so the crystal may be unstable against one.", "The values with spin–orbit coupling rest on a further run, with no atom moved. All the others leave it out.", "The hull is built from a list of measured and predicted phases of these elements, in the same method. Most of those were relaxed by a learned potential and then loosely by DFT, which in a few left the potential's cell as it was.", "In our tests the cohesive energies of 22 transition metals missed by 0.4 eV per atom on average, and a compound carries its elements' errors in proportion.", "The states at the Fermi level are averaged over about 0.1 eV.", "The formation energy is relative to hcp Y (ferromagnetic in r²SCAN+rVV10, unlike the real metal; the moments lower that metal by about 40 meV per Y atom), grey Sn and trigonal Se.", "Our list of phases has no other structure of this formula, so none was compared."], "values": {"formation_energy_eV_per_atom": -1.503, "energy_above_hull_meV_per_atom": 2, "cohesive_energy_eV_per_atom": 5.22, "band_gap_eV": 0.0, "states_at_fermi_level_per_eV_per_atom": 0.17, "unenhanced_sommerfeld_coefficient_mJ_per_K2_per_mol_of_atoms": 0.4, "density_g_per_cm3": 5.78, "volume_Å3_per_atom": 26.99, "magnetic_order": "none", "formation_energy_with_spin_orbit_eV_per_atom": -1.505, "band_gap_with_spin_orbit_eV": 0.0, "states_at_fermi_level_with_spin_orbit_per_eV_per_atom": 0.17, "dimensions_of_bonding": 3, "is_polar": false, "nearest_neighbours_Å": {"Y–Se": 2.95, "Y–Sn": 3.0}, "neighbours": {"Y": "3 Se (1 at 2.95 and 2 at 3.00 Å) and 3 Sn (2 at 3.00 and 1 at 3.03 Å)", "Sn": "6 Y (4 at 3.00 and 2 at 3.03 Å) [octahedron]", "Se": "6 Y (2 at 2.95 and 4 at 3.00 Å) [SeY₆ octahedron]"}, "lowest_mixture_of_other_formulas": [{"formula": "Y3SnSe2", "space_group": "C2/c", "share_of_atoms": 0.667, "formation_energy_eV_per_atom": -1.709, "structure_is_from": "Alexandria"}, {"formula": "Y5Sn3Se", "space_group": "P6_3/mcm", "share_of_atoms": 0.25, "formation_energy_eV_per_atom": -1.234, "structure_is_by_analogy": true}, {"formula": "YSn2", "space_group": "Cmcm", "share_of_atoms": 0.083, "formation_energy_eV_per_atom": -0.69, "structure_is_from": "the Materials Project"}], "energy_above_that_mixture_meV_per_atom": 2}, "structure": {"origin_choice": 2, "cell": {"a": 6.006, "c": 11.974}, "sites": [["Y", "8e", 0, 0.25, 0.1285], ["Sn", "4a", 0, 0.75, 0.125], ["Se", "4b", 0, 0.25, 0.375]], "relaxed_in": "r²SCAN+rVV10", "before_relaxation": {"source": "a calculated one from the Alexandria database", "space_group": "I4_1/amd", "origin_choice": 2, "cell": {"a": 6.036, "c": 12.026}, "sites": [["Y", "8e", 0, 0.25, 0.1294], ["Sn", "4a", 0, 0.75, 0.125], ["Se", "4b", 0, 0.25, 0.375]]}}, "notes_on_the_results": {"notes": ["Through its 3 Se, Y shares edges with 2 Y, and corners with 11 Y (Y–Se–Y 90 to 180°). That count leaves out Sn.", "The relaxed crystal is itself among the listed phases, one from Alexandria.", "No lower state came from starting with parallel spins.", "It has no gap, as the valence and conduction bands overlap, by at least 0.64 eV.", "With spin–orbit coupling it has no gap, as the valence and conduction bands overlap by at least 0.59 eV. Without it there is none, as they overlap by at least 0.64 eV. The two overlaps come from different k-points, so a change in them needn't all be the coupling's."]}, "run_times": {"relaxation_and_ground_state": ["The learned potential PET-MAD, first guess at the structure, which DFT may not use (8 atoms): 10 s on 4 vCPUs (Intel Xeon).", "r²SCAN+rVV10 single point, 5 runs (8 atoms): from 6 s to 11 s (both of those: 147 k-points, spin-polarised, light settings) on 4 vCPUs, summing to 42 s.", "r²SCAN+rVV10 relaxation (8 atoms, 200 k-points, 5 steps): 18 s on 4 vCPUs (AMD EPYC).", "r²SCAN+rVV10 single point with band energies, 3 runs (8 atoms, 200 k-points): from 6 s (bands at 26 k-points) to 26 s (bands at 112 k-points) on 4 vCPUs, summing to 38 s.", "r²SCAN+rVV10 single point with band energies (8 atoms, 200 k-points, bands at 304 k-points): 11 s on 16 vCPUs (AMD EPYC).", "r²SCAN+rVV10 single point with density of states (8 atoms, 5×5×5 k-mesh, 10×10×10 k-mesh for the density of states): 9 s on 4 vCPUs (AMD EPYC 9R45).", "r²SCAN+rVV10+SOC single point with density of states (8 atoms, 5×5×5 k-mesh, 10×10×10 k-mesh for the density of states): 3 s on one H100 GPU.", "r²SCAN+rVV10+SOC single point with band energies (8 atoms, 5×5×5 k-mesh, bands at 12 k-points): 14 s on 4 vCPUs (AMD EPYC 9R45).", "Together these used 12 vCPU-minutes and 3 s of an H100."]}}